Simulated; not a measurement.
{"step": "chd* → cyclo[CH2CHCHCHCHCH]* + H*", "covered_by": "dmbd*, 2 in the cell, or 1.3 a nm²", "abbreviations": {"dmbd": "2,3-dimethylbutadiene, C6H10", "chd": "1,3-cyclohexadiene, C6H8"}, "face": "Ru(0001)", "about": "Part of a network of reactions for the thermal atomic layer deposition of Ru on itself. The slab was cut from the crystal at rev-vdW-DF2's lattice (a = 2.711, c = 4.276 Å), and is 6.4 Å thick, with its lowest 50% of atoms held. In rev-vdW-DF2's tests of this slab with Cl, CO and an adatom, a finer k-mesh than the energies' moved an energy of adsorption by up to 0.01 eV (0.5%), a wider cell (where the site was the same) by 0.01 eV (0.6%), and more held layers by 0.07 eV (3.3%), where the percentages are of those energies' mean size.", "method": "Plane-wave PAW DFT in our DFT code. rev-vdW-DF2 made the structures and vibrations, from starts that learned potentials proposed, and r²SCAN+rVV10, optB88-vdW and RPBE are single points on those structures. optB88-vdW is close kin to rev-vdW-DF2, so their agreement shows little. RPBE has no dispersion, so it binds large fragments too weakly, to the slab and to each other. A star marks what is adsorbed. Energies are electronic, with no zero-point energy unless they say so. PET-MAD ran with D3 dispersion. The slab is Ru100, with its lowest 50 atoms held, in a cell of 1.59 nm² by 25 Å, with a dipole correction. Its k-mesh is 2×2 shifted for structures and 3×3 shifted for energies, which are extrapolated from a Gaussian smearing of 0.2 eV. Each energy had a search for lower electronic states. rev-vdW-DF2's also tested for a magnet, and the other methods have spin only where it found one. In a bond or a structure the slab's atoms are marked (s) and the layer's (l), and z is from the slab's highest atom under the layer alone. Atoms count as bonded within 1.22 times the sum of their covalent radii plus 0.1 Å, and hollows of different stacking aren't told apart. Wavenumbers are with the slab held still, so by the reduced mass the stretch of a bond to one of its atoms is too low, by up to about half where that atom is much the lighter. The layer is held still too, so the stretch of a heavy atom's bond to one of its light atoms can be several times too low. The layer's copies are spectators, and whatever the equation names is added to them. Every structure has that same count, which stay whole on the slab but are arranged anew, and its energy is taken against the layer alone, as its own search arranged it, which needn't be the lowest way. What is added can squeeze the spectators into the rest of a small cell, which can cost more than on a wide face at this coverage. Only a metal atom that is added, bare or in a complex, may bond to spectators, and not if one of its ligands is their like. Any other bond to one counts as another species, and so as another step. Whether such a layer would form, or last at a process's temperature, isn't tested here. Each reactant and product is at its lowest found, in a cell of its own with the whole layer.", "the_layer_alone_in_rev-vdW-DF2": {"copies_by_their_bonds": {"C to 1 Ru (×2); C to 2 Ru; C to 3 Ru; H to 1 Ru (×2)": 1, "C to 1 Ru (×3); C to 3 Ru": 1}}, "search": "The learned potential PET-MAD began 18 scans and 40 guesses with the bonds half made, tried tops in 64 further arrangements of the spectators, and refined the lowest. DFT tried 3 of its lowest paths, and a lower one may exist. Moves between sites, of the spectators too, are taken to be faster than the step.", "known_errors": ["Against 15 barriers of small molecules on Ru, Rh, Ir and NiAl, derived from measurements (three are those of functionals that match molecular beams, one of them RPBE), the mean absolute error was 0.41 eV (46% of the mean size) in rev-vdW-DF2, 0.50 (55%) in r²SCAN+rVV10, 0.35 (39%) in optB88-vdW and 0.16 (18%) in RPBE. On average rev-vdW-DF2 put the 7 from the gas 0.56 eV (77%) too low, the 5 splittings on the surface 0.29 eV (31%) too low and the 3 recombinations 0.28 eV (22%) too high. In rev-vdW-DF2, 29 differences between them of over 0.2 eV (0.87 on average) were 58% off, and 86% had the right sign. So rev-vdW-DF2 missed our pass mark (0.2 eV and 25%, with differences under 50% off and 85% right in sign). RPBE met it. Trends between faces are barely tested. No measured case had a halogen, a precursor or a large ligand, or was on Mo or a silicide.", "That check is of clean faces. Among spectators only two values were checked, water's binding among O on Ru and CO's barrier to burning among O on Rh (with 0.44 of a layer, against the measured 0.5), and the mean absolute error was 0.18 eV (20% of the mean size) in rev-vdW-DF2, 0.33 (37%) in r²SCAN+rVV10, 0.18 (21%) in optB88-vdW and 0.27 (30%) in RPBE. These are too few for a pass.", "A lower arrangement may exist. A fragment that is no step's reactant has seldom had such a start.", "Of 161 random states and tops on covered faces, a search twice as long from another seed found one lower by over 0.1 eV for 29 (18%), by 1.12 eV at most, and only a higher one for 25. It found one for 1 of the 2 that had none.", "In 14 random cases with no spin in the narrower cells, VASP's r²SCAN+rVV10 gave the saddles' heights over their two ends within 0.008 eV of this program's on average (1.0% of their mean size), and 0.04 eV at worst."], "outcome": "The top is a saddle that was converged on DFT's forces, with a negative curvature along its mode. DFT relaxations from its two sides gave the structures before and after it. Those could stop at 0.05 eV/Å, so either may be a shelf and no true minimum.", "top_above_the_reactants_eV": {"covered": {"rev-vdW-DF2": 0.01, "r²SCAN+rVV10": 0.01, "optB88-vdW": 0.17, "RPBE": 0.15, "range": "0.16 eV, of values near zero (0.16 eV without RPBE)"}, "clean": {"rev-vdW-DF2": 0.02, "r²SCAN+rVV10": 0.02, "optB88-vdW": 0.09, "RPBE": 0.1}}, "top_above_the_free_molecule_eV": {"covered": {"rev-vdW-DF2": -2.13, "r²SCAN+rVV10": -2.49, "optB88-vdW": -1.91, "RPBE": -0.2, "range": "2.29 eV, 136% of their mean size (0.58 eV without RPBE)", "signs": "agree"}, "clean": {"rev-vdW-DF2": -2.46, "r²SCAN+rVV10": -2.87, "optB88-vdW": -2.2, "RPBE": -0.62}}, "rise_of_the_top_from_the_clean_face_eV": {"rev-vdW-DF2": 0.33, "r²SCAN+rVV10": 0.38, "optB88-vdW": 0.28, "RPBE": 0.42, "range": "0.14 eV, 40% of their mean size (0.10 eV without RPBE)", "signs": "agree"}, "rates": {"about": "By transition-state theory, at kT/h over the highest in free energy of the top and the two sides, with no tunnelling, diffusion or count of equivalent paths. Where two fragments meet, a constant is per site, and is to be multiplied by both coverages. The adsorbate's atoms vibrate harmonically on a rigid slab, with imaginary modes and those under 50 cm⁻¹ raised to that, which understates the entropy of what is loosely bound. They leave out the layer's own vibrations and the entropy of its arrangements. The products apart have no energy here, so no rise to them is counted.", "°C": [200, 300, 400], "forward": {"rev-vdW-DF2_zero_point_change_to_the_top_eV": -0.11, "rev-vdW-DF2_prefactor_over_the_top_at_300_°C_per_s": "5.1e+12", "log10_rate_constant_per_s": {"rev-vdW-DF2": [13.0, 13.1, 13.1], "r²SCAN+rVV10": [13.0, 13.1, 13.1], "optB88-vdW": [12.0, 12.2, 12.3], "RPBE": [12.3, 12.4, 12.5], "range": [1.0, 0.9, 0.8], "range_without_RPBE": [1.0, 0.9, 0.8]}}, "from_the_gas": {"about": "Of an ideal gas that is trapped at every collision, and then either leaves or takes this step, on 15 sites a nm². It assumes a free way to where the path begins, which may be a ready hole in the layer, so the real chance may be orders of magnitude lower.", "collisions_per_site_and_s_at_10_Pa": [9000.0, 8200.0, 7600.0], "log10_chance_per_collision_if_the_way_in_is_free": {"rev-vdW-DF2": [0.0, 0.0, 0.0], "r²SCAN+rVV10": [0.0, 0.0, 0.0], "optB88-vdW": [0.0, 0.0, 0.0], "RPBE": [-2.0, -2.5, -2.8], "range": [2.0, 2.5, 2.8], "range_without_RPBE": [0.0, 0.0, 0.0]}}}, "in_rev-vdW-DF2": {"apart": {"chd*": "C to 2 Ru; C to 1 Ru (×3); H to 1 Ru", "H*": "H to 3 Ru"}, "along_the_path": {"before": {"eV_against_the_top_on_the_structures_mesh": -0.01, "parting_C10–H11_Å": 1.25, "bonded": "C to 1 Ru (×5); H to 1 Ru"}, "top": {"eV_against_the_top_on_the_structures_mesh": 0.0, "parting_C10–H11_Å": 1.36, "bonded": "C to 1 Ru (×5); H to 1 Ru"}, "after": {"eV_against_the_top_on_the_structures_mesh": -0.48, "parting_C10–H11_Å": 2.25, "bonded": "C to 1 Ru (×5); H to 3 Ru"}}, "at_the_top": {"bonds_to_the_slab_Å": {"C1–Ru(s)": [2.14], "C3–Ru(s)": [2.43], "C5–Ru(s)": [2.17], "C10–Ru(s)": [2.3], "H11–Ru(s)": [1.74], "C13–Ru(s)": [2.33]}, "own_bonds_Å": {"C1–C3": 1.45, "C3–C5": 1.44, "C5–C7": 1.52, "C7–C10": 1.52, "C10–H11": 1.36, "C1–C13": 1.46, "C10–C13": 1.47}, "bader_charge_e": -0.43, "bader_charges_e": {"C1": -0.12, "C3": -0.14, "C5": -0.11, "C7": 0.06, "C10": -0.08, "C13": -0.13}, "work_function_eV": {"the_layer_alone": 4.05, "with_it": 3.67}, "wavenumbers_cm-1": "434i 94 114 121 220 270 304 415 512 518 533 607 643 734 773 819 822 874 899 912 947 985 1041 1089 1109 1126 1171 1234 1267 1314 1337 1352 1370 1413 1694 2852 2865 2908 2964 2976 3012 3036", "to_the_nearest_spectators_Å": ["H14–H(l) 2.38", "H2–H(l) 2.46"], "structure_Å": "C1 0.00 0.00 1.99; H2 -0.05 0.97 2.49; C3 1.27 -0.69 1.93; H4 2.19 -0.09 2.12; C5 1.35 -2.12 2.12; H6 2.32 -2.49 2.46; C7 0.16 -2.76 2.82; H8 0.21 -3.86 2.71; H9 0.21 -2.54 3.91; C10 -1.17 -2.24 2.30; H11 -1.45 -3.17 1.35; H12 -2.04 -2.55 2.90; C13 -1.21 -0.81 1.96; H14 -2.14 -0.28 2.23; Ru(s) -0.01 0.30 -0.12; Ru(s) 1.38 -2.10 -0.05; Ru(s) -1.40 -2.06 0.01; H(l) -4.02 0.92 3.05; H(l) -0.21 3.43 2.36"}}, "notes": ["Some of the clean face's values are from a cell of another width."], "doubts": ["The barrier to getting through the layer from the gas has no estimate here, and may be what limits this step."], "run_times": ["a search for a fragment's layers with the learned potential PET-MAD (212 atoms): 4,407 s on 16 vCPUs (AMD EPYC).", "anneals by molecular dynamics, and relaxations with a learned potential, and not DFT (132 atoms): 113 s on one shared H100.", "relaxations with a learned potential, and not DFT (132 atoms): 1 s on one shared H100.", "rev-vdW-DF2 relaxation of a slab in our DFT code, 4 runs (132 atoms): 158 to 423 s each on 16 vCPUs (AMD EPYC).", "a run of our DFT code that needed more memory (132 atoms): 815 s on 16 vCPUs (AMD EPYC).", "rev-vdW-DF2 single point on a slab in our DFT code, with a search for lower electronic states (132 atoms): 463 s on 32 vCPUs (AMD EPYC).", "a search for a fragment's poses with the learned potential PET-MAD (114 atoms): 1,292 s on 16 vCPUs (Intel Xeon).", "a search for a step's saddles with the learned potential PET-MAD, 2 runs (114 to 146 atoms): 850 to 1,261 s each on 16 vCPUs (AMD EPYC).", "a search for a fragment's poses among spectators with the learned potential PET-MAD (146 atoms): 1,028 s on 16 vCPUs (Intel Xeon).", "rev-vdW-DF2 search for a saddle and its ends in our DFT code, with the learned potential PET-MAD choosing the steps (146 atoms): 1,480 s on 16 vCPUs (AMD EPYC).", "r²SCAN+rVV10 single point on a slab in our DFT code, with a search for lower electronic states, 2 runs (132 to 146 atoms): 349 to 509 s each on 16 vCPUs (AMD EPYC).", "optB88-vdW single point on a slab in our DFT code, with a search for lower electronic states, 2 runs (132 to 146 atoms): 102 to 168 s each on 16 vCPUs (AMD EPYC, Intel Xeon).", "RPBE single point on a slab in our DFT code, with a search for lower electronic states, 2 runs (132 to 146 atoms): 100 to 103 s each on 16 vCPUs (AMD EPYC).", "rev-vdW-DF2 single point on a slab in our DFT code, with a search for lower electronic states, 2 runs (132 to 146 atoms): 83 to 960 s each on 16 vCPUs (AMD EPYC).", "rev-vdW-DF2 force constants of an adsorbate by finite differences in our DFT code, 3 runs (146 atoms): 1,169 to 3,078 s each on 16 vCPUs (AMD EPYC, Intel Xeon)."]}